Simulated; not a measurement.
{"material": "amorphous Si₂N₂O", "defect": "Ta in place of Si", "method": "These results are calculated by density functional theory, in the hybrid HSE06 unless a key names another functional. The film is modelled by 6 periodic cells, with no surface, which were chosen from 32 for a low energy, a wide gap and few dangling bonds. First the learned potential PET-MAD-S 1.6 quenched 1 from the melt at about 60 K/ps, with springs to keep hot anions from pairing; learned NEP potentials quenched 5 from the melt at about 4 K/ps and a chosen density, with springs against gas molecules, and the learned PET-MAD-S 1.6 annealed those. r²SCAN then aged each by keeping whichever of over 100 local disturbances lowered it, and r²SCAN+rVV10 relaxed it to zero stress. Plain r²SCAN then relaxed its atoms once more. Each site is a random Si atom of a cell. The film only relaxes about the defect, and isn't melted or annealed with it, so an impurity that was there during growth may be bonded otherwise. Our plane-wave PAW DFT code relaxed each charge at fixed volume and spin, first in r²SCAN (500 eV) from distorted starts and from the neighbouring charges' structures, and then in HSE06 (450 eV) from the best of those, at the k-point (¼, ¼, ¼), with Γ too for the band edges. Spin–orbit coupling and zero-point motion are left out. Charged cells have Kumagai and Oba's correction, and vertical levels that of Gake et al., both in our own code, with the film's dielectric constants from perturbation theory in r²SCAN, at Γ in one to three of its cells.", "known_error": "In our tests, mostly on vacancies, H and main-group guests in oxides and nitrides, a site's thermodynamic level in HSE06 moved by 0.05 eV in VASP at the same structures (root mean square), by 0.2 in a cell four times as large, and by 0.2 with 60% more starts, which moved a mean of six sites by 0.1. Most hardly moved, and a few by 1 eV or more. Those starts moved HSE06's vertical levels by 0.4 eV, and formation energies in both HSE06 and r²SCAN by 0.2, apart from two sites in Si₃N₄. Where we compared them, HSE06's gaps of such cells lay from about 1.5 eV under measured ones (SiO₂ and AlN) to about 1 over (Nb₂O₅), so whether a level near an edge is in a real film's gap isn't settled.", "check_against_measurements": "We found no measured level of an identified defect in an amorphous nitride. In HSE06, eleven vertical levels in amorphous oxides were 0.9 eV from measured absorption, photoemission and detrapping energies (root mean square), which misses our bar of 0.6, though an absorption also has the attraction that these leave out. The error in a change was 1.2 eV, against 2.1 for predicting none. HSE06's thermodynamic levels in two silicate glasses failed against redox potentials in melts: under 80% of pairs were in order, and changes were worse than predicting none. A melt compensates each charge and these cells don't, and the errors follow the defect's charge, by about 1 eV for each unit.", "definitions": "A level is the Fermi level at which two relaxed charges are equal in energy, whatever barrier lies between them. A vertical level keeps the atoms of its first charge, and has no attraction between electron and hole. Each method's edges are its own highest filled and lowest empty levels of the same cell with nothing added. They can be tail states, and they and the film's own traps can lie on the miscoordinated atoms that a fast quench leaves. U is the level at which a charge gains an electron less that at which it loses one. It is given only at sites where every carrier is on or beside the defect, and the spin on the Ta changes in both steps with no bond between anions made or broken, so its mean needn't be the difference of the mean levels. A carrier counts as spread if under about half of it lies in a sphere of 15 atoms' volume. So small a cell can't hold a shallow, hydrogen-like state. A state with no unpaired electron is spin-restricted. Each method has its own state of each charge, which is the lowest that it found, except that one with a spread carrier has to be 0.7 eV lower to count, and one with a carrier trapped elsewhere 0.5 eV. Charges that weren't tried can be lower, as the film itself can trap further carriers. A bond is any contact within 0.45 Å of the covalent radii's sum that no third atom bridges at over 80°. Formation energies have the Fermi level at the method's own valence edge, and exchange atoms with bcc Ta and Si. They leave out what the glass itself gained, where undoing the defect shows a gain. If the Ta held all the change, its formal valence would be the charge plus 4. An atom's spin or share is that in its Voronoi cell.", "charges_tried": ["+1", "0", "−1"], "site": "2 of 6", "place_angstrom": [0.54, 2.77, 9.19], "bonds_of_the_Si_that_was_there_in_r2scan": "N at 1.74, N at 1.76, N at 1.77, N at 1.79 Å", "the_host_cells_atoms_by_number_of_bonds_in_r2scan": {"N": {"3": 44}, "O": {"2": 21, "3": 1}, "Si": {"4": 43, "5": 1}}, "structure_before_relaxing_made_from_the_r2scan_host": {"lattice_angstrom": [[11.263, -0.016, 0.034], [-0.017, 10.903, 0.056], [0.034, 0.056, 10.665]], "positions_angstrom": {"N1": [6.02, 0.72, 3.54], "N2": [8.65, 7.94, 7.77], "N3": [4.71, 7.51, 4.01], "N4": [7.74, 3.04, 8.18], "N5": [6.32, 3.41, 5.76], "N6": [2.37, 7.29, 5.45], "N7": [6.5, 10.7, 0.97], "N8": [9.62, 5.68, 1.91], "N9": [10.69, 3.6, 8.2], "N10": [6.73, 6.62, 5.93], "N11": [1.25, 10.53, 1.09], "N12": [2.36, 8.03, 0.31], "N13": [1.79, 3.39, 8.07], "N14": [4.74, 6.95, 9.86], "N15": [2.64, 7.97, 8.29], "N16": [6.69, 5.69, 8.48], "N17": [4.61, 8.49, 6.54], "N18": [7.08, 6.24, 0.83], "N19": [3.99, 10.61, 2.2], "N20": [11.16, 1.14, 9.6], "N21": [6.16, 3.87, 10.51], "N22": [10.05, 3.63, 3.53], "N23": [0.13, 8.1, 6.72], "N24": [7.45, 0.67, 6.04], "N25": [9.88, 1.01, 4.5], "N26": [3.45, 3.3, 0.99], "N27": [0.91, 2.76, 0.24], "N28": [10.05, 10.53, 7.37], "N29": [9.3, 9.41, 5.38], "N30": [0.41, 9.38, 9.29], "N31": [7.08, 8.58, 10.02], "N32": [9.05, 10.04, 9.87], "N33": [0.37, 3.45, 5.36], "N34": [3.88, 5.75, 7.33], "N35": [4.93, 4.99, 4.56], "N36": [2.87, 6.47, 2.73], "N37": [0.07, 6.18, 4.13], "N38": [4.34, 9.75, 10.13], "N39": [4.14, 2.52, 3.79], "N40": [4.3, 4.11, 8.98], "N41": [4.5, 10.82, 5.25], "N42": [9.05, 2.83, 6.14], "N43": [6.81, 9.15, 4.66], "N44": [0.33, 7.7, 1.61], "O45": [0.87, 5.58, 6.73], "O46": [2.13, 9.99, 6.81], "O47": [8.67, 4.71, 10.08], "O48": [5.34, 8.25, 1.4], "O49": [2.15, 9.01, 3.32], "O50": [10.62, 1.09, 1.84], "O51": [9.45, 7.24, 10.31], "O52": [1.65, 5.37, 0.57], "O53": [4.24, 11.06, 7.78], "O54": [6.55, 0.19, 8.98], "O55": [9.15, 7.69, 3.39], "O56": [7.66, 3.94, 2.01], "O57": [3.64, 3.22, 6.32], "O58": [5.13, 4.85, 2.14], "O59": [8.9, 5.35, 7.1], "O60": [8.79, 10.11, 2.89], "O61": [8.21, 1.54, 2.19], "O62": [2.38, 0.68, 3.57], "O63": [4.5, 1.57, 9.88], "O64": [5.68, 2.27, 1.63], "O65": [7.86, 5.13, 4.17], "O66": [1.39, 3.97, 2.74], "Si67": [9.17, 3.78, 7.54], "Si68": [4.98, 9.83, 1.1], "Si69": [5.76, 7.96, 5.31], "Si70": [3.78, 10.08, 6.59], "Si71": [7.27, 4.25, 9.29], "Si72": [7.35, 10.28, 10.2], "Si73": [10.47, 6.95, 2.75], "Si74": [2.31, 10.43, 2.49], "Si75": [4.16, 0.69, 3.67], "Si76": [7.44, 2.35, 6.53], "Si77": [3.55, 8.22, 9.74], "Si78": [7.74, 6.49, 7.34], "Si79": [1.84, 6.79, 1.35], "Si80": [8.65, 8.37, 9.45], "Si81": [8.77, 5.95, 0.44], "Si82": [2.97, 7.76, 3.92], "Si83": [6.52, 4.7, 1.21], "Si84": [4.6, 3.12, 10.29], "Si85": [6.26, 10.78, 5.0], "Si86": [4.7, 3.4, 5.12], "Si87": [1.82, 3.86, 1.15], "Si88": [3.39, 7.29, 6.86], "Si89": [8.44, 8.99, 4.02], "Si90": [8.8, 4.58, 2.96], "Si91": [10.44, 10.63, 9.03], "Si92": [3.3, 4.08, 7.65], "Si93": [6.69, 1.04, 2.08], "Si94": [9.17, 0.13, 5.87], "Si95": [4.92, 0.19, 9.16], "Si96": [4.42, 5.98, 3.3], "Si97": [4.96, 5.7, 8.7], "Si98": [6.57, 5.06, 5.15], "Si99": [0.39, 1.11, 0.57], "Si100": [9.43, 0.71, 2.86], "Si101": [6.05, 7.44, 0.16], "Si102": [0.29, 4.42, 3.88], "Si103": [0.62, 4.0, 6.96], "Si104": [0.92, 8.96, 0.34], "Si105": [0.73, 6.83, 5.68], "Si106": [1.29, 8.92, 7.8], "Si107": [9.85, 8.82, 6.84], "Si108": [4.48, 3.11, 2.29], "Si109": [10.15, 2.64, 4.91], "Ta110": [0.54, 2.77, 9.19]}}, "gap_in_hse06_ev": 4.63, "gap_in_r2scan_ev": 3.67, "levels": [{"charges": "+1/0", "above_valence_edge_in_hse06_ev": 1.76, "below_conduction_edge_in_hse06_ev": 2.87, "above_valence_edge_in_r2scan_ev": 1.15}, {"charges": "0/−1", "above_valence_edge_in_hse06_ev": 3.79, "below_conduction_edge_in_hse06_ev": 0.84, "above_valence_edge_in_r2scan_ev": 3.18}], "vertical_levels": [{"from_charge": "+1", "to_charge": "0", "above_valence_edge_in_hse06_ev": 2.54, "below_conduction_edge_in_hse06_ev": 2.08}, {"from_charge": "0", "to_charge": "+1", "above_valence_edge_in_hse06_ev": 0.95, "below_conduction_edge_in_hse06_ev": 3.68}, {"from_charge": "0", "to_charge": "−1", "above_valence_edge_in_hse06_ev": 4.34, "below_conduction_edge_in_hse06_ev": 0.29}, {"from_charge": "−1", "to_charge": "0", "above_valence_edge_in_hse06_ev": 3.22, "below_conduction_edge_in_hse06_ev": 1.41}], "u_by_charge_in_hse06_ev": {"0": 2.03}, "states_in_hse06": [{"charge": "+1", "unpaired_electrons": 0, "lowest_of_the_charges_tried_at_fermi_levels": "below 1.76 eV", "formation_energy_in_r2scan_ev": -0.12, "correction_included_in_hse06_ev": 0.47, "bonds_of_the_added_Ta": "N at 1.92, N at 1.94, N at 1.94, N at 1.95 Å", "unpaired_electrons_tried_in_either_method": [0], "starts": {"HSE06": 1, "r²SCAN": 7}, "largest_force_ev_per_angstrom": 0.012, "relaxed_positions_of_atoms_that_moved_over_0.15_angstrom": {"N9": [10.63, 3.74, 8.13], "N27": [0.93, 2.67, 0.53], "O66": [1.48, 4.01, 2.88], "Si87": [1.88, 3.84, 1.32], "Si99": [0.4, 1.0, 0.7]}}, {"charge": "0", "unpaired_electrons": 1, "carriers": "on or beside the defect", "lowest_of_the_charges_tried_at_fermi_levels": "above 1.76 eV and below 3.79 eV", "formation_energy_in_r2scan_ev": 1.02, "bonds_of_the_added_Ta": "N at 1.94, N at 1.99, N at 2.00, N at 2.00 Å", "atoms_with_most_spin": [{"atom": "Ta110", "spin": 0.77}], "unpaired_electrons_tried_in_either_method": [1], "starts": {"HSE06": 1, "r²SCAN": 8}, "largest_force_ev_per_angstrom": 0.012, "relaxed_positions_of_atoms_that_moved_over_0.15_angstrom": {"N9": [10.62, 3.66, 8.06], "N13": [1.85, 3.63, 8.0], "N20": [10.98, 1.04, 9.86], "N27": [1.03, 2.57, 0.53], "O50": [10.68, 0.98, 2.06], "O66": [1.49, 4.01, 2.87], "Si67": [9.11, 3.86, 7.43], "Si87": [1.88, 3.8, 1.29], "Si99": [0.38, 0.99, 0.75]}}, {"charge": "−1", "unpaired_electrons": 0, "carriers": "on or beside the defect", "lowest_of_the_charges_tried_at_fermi_levels": "above 3.79 eV", "formation_energy_in_r2scan_ev": 4.2, "correction_included_in_hse06_ev": 0.13, "bonds_of_the_added_Ta": "N at 1.98, N at 2.03, N at 2.04, N at 2.04 Å", "other_minima": [{"uncorrected_energy_over_this_in_hse06_ev": 0.04, "unpaired_electrons": 2}], "unpaired_electrons_tried_in_either_method": [0, 2], "starts": {"HSE06": 2, "r²SCAN": 13}, "largest_force_ev_per_angstrom": 0.01, "relaxed_positions_of_atoms_that_moved_over_0.15_angstrom": {"N9": [10.63, 3.64, 8.04], "N13": [1.84, 3.7, 7.99], "N20": [10.89, 1.04, 9.96], "N27": [1.06, 2.51, 0.56], "N42": [8.97, 2.92, 6.04], "O45": [0.7, 5.7, 6.69], "O50": [10.73, 0.94, 2.15], "O66": [1.49, 4.02, 2.84], "Si99": [0.37, 0.98, 0.78]}}]}